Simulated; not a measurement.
{"step": "H2O* → OH* + H*", "covered_by": "Si*, 20 in the cell, or 12.6 a nm²", "face": "MnP-type RhSi(011)", "about": "Part of a network of reactions for the thermal atomic layer deposition of RhSi on itself. The slab was cut from the crystal at rev-vdW-DF2's lattice (a = 5.570, b = 3.107, c = 6.393 Å), and is 7.0 Å thick, with its lowest 50% of atoms held and Si outermost. In rev-vdW-DF2 it had the lowest surface energy of 38 endings of 9 low-index faces that aren't polar, each in its smallest cell, at chemical potentials midway between those of the film's equilibria with its two neighbouring solids. In rev-vdW-DF2's tests of this slab with Cl, CO and an adatom, a finer k-mesh than the energies' moved an energy of adsorption by up to 0.02 eV (1.2%), and more held layers by 0.05 eV (3.8%), where the percentages are of those energies' mean size. The film is taken to be this form of the crystal, though it may grow in another, or be amorphous.", "method": "Plane-wave PAW DFT in our DFT code. rev-vdW-DF2 made the structures and vibrations, from starts that learned potentials proposed, and r²SCAN+rVV10, optB88-vdW and RPBE are single points on those structures. optB88-vdW is close kin to rev-vdW-DF2, so their agreement shows little. RPBE has no dispersion, so it binds large fragments too weakly, to the slab and to each other. A star marks what is adsorbed. Energies are electronic, with no zero-point energy unless they say so. PET-MAD ran with D3 dispersion. The slab is Rh48Si48, with its lowest 48 atoms held, in a cell of 1.58 nm² by 25 Å, with a dipole correction. Its k-mesh is 2×2 shifted for structures and 2×2 shifted for energies, which are extrapolated from a Gaussian smearing of 0.2 eV. Each energy had a search for lower electronic states. rev-vdW-DF2's also tested for a magnet, and the other methods have spin only where it found one. In a bond or a structure the slab's atoms are marked (s) and the layer's (l), and z is from the slab's highest atom under the layer alone. Atoms count as bonded within 1.22 times the sum of their covalent radii plus 0.1 Å, and hollows of different stacking aren't told apart. Wavenumbers are with the slab held still, so by the reduced mass the stretch of a bond to one of its atoms is too low, by up to about half where that atom is much the lighter. The layer is held still too, so the stretch of a heavy atom's bond to one of its light atoms can be several times too low. The layer serves as the surface. Its atoms stay near their places in the lowest arrangement found in which all touch the slab, and none of the slab's moves by over about 1.8 Å. Each energy is taken against that layer alone. Whatever the equation names is added to the whole layer. Whether such a layer would form, or last at a process's temperature, isn't tested here. Each reactant and product is at its lowest found, in a cell of its own with the whole layer.", "the_layer_alone_in_rev-vdW-DF2": {"copies_by_their_bonds": {"Si to 2 Rh and 1 Si": 8, "Si to 1 Rh and 1 Si": 7, "Si to 1 Si": 3, "Si to 2 Rh": 1, "Si to 1 Rh and 2 Si": 1}, "contacts_of_bonding_length_between_copies": {"Si–Si": 27}}, "search": "The learned potential PET-MAD began 18 scans and 40 guesses with the bonds half made, and refined the lowest. DFT tried 2 of its lowest paths, and a lower one may exist. Moves between sites are taken to be faster than the step.", "known_errors": ["Against 15 barriers of small molecules on Ru, Rh, Ir and NiAl, derived from measurements (three are those of functionals that match molecular beams, one of them RPBE), the mean absolute error was 0.41 eV (46% of the mean size) in rev-vdW-DF2, 0.50 (55%) in r²SCAN+rVV10, 0.35 (39%) in optB88-vdW and 0.16 (18%) in RPBE. On average rev-vdW-DF2 put the 7 from the gas 0.56 eV (77%) too low, the 5 splittings on the surface 0.29 eV (31%) too low and the 3 recombinations 0.28 eV (22%) too high. In rev-vdW-DF2, 29 differences between them of over 0.2 eV (0.87 on average) were 58% off, and 86% had the right sign. So rev-vdW-DF2 missed our pass mark (0.2 eV and 25%, with differences under 50% off and 85% right in sign). RPBE met it. Trends between faces are barely tested. No measured case had a halogen, a precursor or a large ligand, or was on Mo or a silicide.", "That check is of clean faces. Among spectators only two values were checked, water's binding among O on Ru and CO's barrier to burning among O on Rh (with 0.44 of a layer, against the measured 0.5), and the mean absolute error was 0.18 eV (20% of the mean size) in rev-vdW-DF2, 0.33 (37%) in r²SCAN+rVV10, 0.18 (21%) in optB88-vdW and 0.27 (30%) in RPBE. These are too few for a pass.", "A lower arrangement may exist. A fragment that is no step's reactant has seldom had such a start.", "Of 161 random states and tops on covered faces, a search twice as long from another seed found one lower by over 0.1 eV for 29 (18%), by 1.12 eV at most, and only a higher one for 25. It found one for 1 of the 2 that had none.", "In 14 random cases with no spin in the narrower cells, VASP's r²SCAN+rVV10 gave the saddles' heights over their two ends within 0.008 eV of this program's on average (1.0% of their mean size), and 0.04 eV at worst."], "outcome": "The top is a saddle that was converged on DFT's forces, with a negative curvature along its mode. DFT relaxations from its two sides gave the structures before and after it. Those could stop at 0.05 eV/Å, so either may be a shelf and no true minimum.", "top_above_the_reactants_eV": {"covered": {"rev-vdW-DF2": 0.17, "r²SCAN+rVV10": 0.17, "optB88-vdW": 0.18, "RPBE": 0.22, "range": "0.05 eV, 27% of their mean size (0.01 eV without RPBE)"}, "clean": {"rev-vdW-DF2": 0.3, "r²SCAN+rVV10": 0.31, "optB88-vdW": 0.32, "RPBE": 0.37}}, "top_above_the_free_molecule_eV": {"covered": {"rev-vdW-DF2": -0.28, "r²SCAN+rVV10": -0.44, "optB88-vdW": -0.27, "RPBE": 0.25, "range": "0.69 eV, 223% of their mean size (0.17 eV without RPBE)", "signs": "differ, but only by RPBE's"}, "clean": {"rev-vdW-DF2": -0.36, "r²SCAN+rVV10": -0.46, "optB88-vdW": -0.31, "RPBE": 0.1}}, "top_above_the_products_eV": {"covered": {"rev-vdW-DF2": 1.23, "r²SCAN+rVV10": 1.35, "optB88-vdW": 1.3, "RPBE": 1.27, "range": "0.12 eV, 9% of their mean size (0.12 eV without RPBE)"}, "clean": {"rev-vdW-DF2": 1.15, "r²SCAN+rVV10": 1.26, "optB88-vdW": 1.3, "RPBE": 1.28}}, "reaction_energy_eV": {"covered": {"rev-vdW-DF2": -1.05, "r²SCAN+rVV10": -1.18, "optB88-vdW": -1.13, "RPBE": -1.06, "range": "0.13 eV, 12% of their mean size (0.13 eV without RPBE)", "signs": "agree"}, "clean": {"rev-vdW-DF2": -0.85, "r²SCAN+rVV10": -0.95, "optB88-vdW": -0.98, "RPBE": -0.91}}, "rise_of_the_top_from_the_clean_face_eV": {"rev-vdW-DF2": 0.08, "r²SCAN+rVV10": 0.02, "optB88-vdW": 0.03, "RPBE": 0.15, "range": "0.13 eV, of values near zero (0.06 eV without RPBE)", "signs": "too near zero to tell"}, "rates": {"about": "By transition-state theory, at kT/h over the highest in free energy of the top and the two sides, with no tunnelling, diffusion or count of equivalent paths. Where two fragments meet, a constant is per site, and is to be multiplied by both coverages. The adsorbate's atoms vibrate harmonically on a rigid slab, with imaginary modes and those under 50 cm⁻¹ raised to that, which understates the entropy of what is loosely bound. They leave out the layer's own vibrations and the entropy of its arrangements.", "°C": [200, 300, 400], "forward": {"rev-vdW-DF2_zero_point_change_to_the_top_eV": -0.14, "rev-vdW-DF2_prefactor_over_the_top_at_300_°C_per_s": "5.0e+12", "log10_rate_constant_per_s": {"rev-vdW-DF2": [12.4, 12.4, 12.5], "r²SCAN+rVV10": [12.4, 12.4, 12.5], "optB88-vdW": [12.3, 12.4, 12.5], "RPBE": [11.9, 12.1, 12.2], "range": [0.5, 0.3, 0.3], "range_without_RPBE": [0.1, 0.0, 0.0]}}, "backward": {"rev-vdW-DF2_zero_point_change_to_the_top_eV": -0.07, "rev-vdW-DF2_prefactor_over_the_top_at_300_°C_per_s": "4.9e+12", "log10_rate_constant_per_s": {"rev-vdW-DF2": [0.3, 2.5, 4.0], "r²SCAN+rVV10": [-1.0, 1.4, 3.1], "optB88-vdW": [-0.5, 1.8, 3.4], "RPBE": [-0.2, 2.1, 3.7], "range": [1.3, 1.1, 0.9], "range_without_RPBE": [1.3, 1.1, 0.9]}}, "from_the_gas": {"about": "Of an ideal gas that is trapped at every collision, and then either leaves or takes this step, on 15 sites a nm².", "collisions_per_site_and_s_at_10_Pa": [19000.0, 17000.0, 16000.0], "log10_chance_per_collision": {"rev-vdW-DF2": [-0.1, -0.3, -0.5], "r²SCAN+rVV10": [0.0, 0.0, -0.1], "optB88-vdW": [-0.1, -0.3, -0.6], "RPBE": [-5.0, -4.6, -4.4], "range": [5.0, 4.6, 4.3], "range_without_RPBE": [0.1, 0.3, 0.5]}}}, "in_rev-vdW-DF2": {"apart": {"H2O*": "O to 1 Si", "H*": "H to 1 Si", "OH*": "O to 1 Si"}, "along_the_path": {"before": {"eV_against_the_top_on_the_structures_mesh": -0.17, "parting_O1–H2_Å": 1.01, "bonded": "O to 1 Si"}, "top": {"eV_against_the_top_on_the_structures_mesh": 0.0, "parting_O1–H2_Å": 1.26, "bonded": "O to 1 Si; H to 1 Si"}, "after": {"eV_against_the_top_on_the_structures_mesh": -1.16, "parting_O1–H2_Å": 2.98, "bonded": "O to 1 Si; H to 1 Si"}}, "at_the_top": {"bonds_to_the_slab_Å": {"O1–Si(s)": [1.8], "H2–Si(l)": [1.81]}, "own_bonds_Å": {"O1–H2": 1.26, "O1–H3": 0.99}, "bader_charge_e": -0.48, "bader_charges_e": {"O1": -1.28, "H2": 0.24, "H3": 0.57}, "work_function_eV": {"the_layer_alone": 4.66, "with_it": 4.58}, "wavenumbers_cm-1": "1231i 168 326 387 482 719 891 1268 3398", "structure_Å": "O1 0.00 0.00 1.78; H2 -0.56 -1.04 2.20; H3 -0.19 0.79 2.35; Si(s) -0.09 0.27 0.00; Si(l) -1.17 -2.70 1.80"}}, "doubts": ["Some of these results are doubtful; see the notes after them."], "notes_on_the_results": {"doubts": ["H2O* moves an atom of the slab or the layer by 1.53 Å, so it doesn't simply lie on the face as that was cut.", "OH* moves an atom of the slab or the layer by 1.46 Å, so it doesn't simply lie on the face as that was cut.", "The top moves distant atoms of the slab or the layer by up to 0.45 Å, so its energy may include a change of the face itself."]}, "run_times": ["a search for a fragment's layers with the learned potential PET-MAD (132 atoms): 6,828 s on 16 vCPUs (AMD EPYC).", "anneals by molecular dynamics, and relaxations with a learned potential, and not DFT (116 atoms): 104 s on one shared H100.", "relaxations with a learned potential, and not DFT (116 atoms): 1 s on one shared H100.", "rev-vdW-DF2 relaxation of a slab in our DFT code, 5 runs (116 atoms): 104 to 206 s each on 16 vCPUs (AMD EPYC).", "rev-vdW-DF2 single point on a slab in our DFT code, with a search for lower electronic states, 4 runs (116 to 119 atoms): 42 to 569 s each on 16 vCPUs (AMD EPYC, Intel Xeon).", "a search for a fragment's poses with the learned potential PET-MAD (119 atoms): 292 s on 16 vCPUs (AMD EPYC).", "a search for a step's saddles with the learned potential PET-MAD (119 atoms): 1,416 s on 16 vCPUs (Intel Xeon).", "rev-vdW-DF2 search for a saddle and its ends in our DFT code, with the learned potential PET-MAD choosing the steps (119 atoms): 2,497 s on 16 vCPUs (Intel Xeon).", "r²SCAN+rVV10 single point on a slab in our DFT code, with a search for lower electronic states, 2 runs (116 to 119 atoms): 140 to 243 s each on 16 vCPUs (AMD EPYC).", "optB88-vdW single point on a slab in our DFT code, with a search for lower electronic states, 2 runs (116 to 119 atoms): 41 to 49 s each on 16 vCPUs (AMD EPYC).", "RPBE single point on a slab in our DFT code, with a search for lower electronic states, 2 runs (116 to 119 atoms): 22 to 36 s each on 16 vCPUs (AMD EPYC).", "rev-vdW-DF2 force constants of an adsorbate by finite differences in our DFT code (119 atoms): 787 s on 16 vCPUs (Intel Xeon)."]}